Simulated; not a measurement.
{"material": "amorphous SiO₂/largely crystalline HfO₂ with an oxide layer of 75% Mo and 25% La", "family": "dipole layers between amorphous silica and largely crystalline hafnia", "design": {"dopant": "Mo", "codopant": "La", "share": 25}, "added_cations_1e14_per_cm2": {"La": 1.81, "Mo": 5.44}, "method": "Learned potentials made this structure. NEP89 quenched the two films, and PET-MAD relaxed them, and then, with every mass set to 25 u, melted the middle of the stack at 5000 K, held it at 3200 K for 4.5 ps, cooled it to 1400 K in 9 ps and then to 100 K, and relaxed it. r²SCAN at 500 eV (PAW, Γ point, dipole correction) then relaxed it for up to 12 steps, towards 0.12 eV/Å. Atoms tagged 0 stayed where the potentials put them, and those tagged 2 moved as one body. The undoped stacks' and crystalline oxides' values were calculated beforehand in the DFT code, with the same PAW files. A threshold shift is the vacuum step of a blank, which is the same stack with a layer of HfO₂, less this stack's.", "check_against_measurements": "This method missed its check: for six elements, differences between mean shifts were 0.32 V off, where 0.25 was allowed and predicting no change gives 0.44. That supports a large change's direction, and not its size. The other quantities are unchecked. No measured shift was compared for Mo.", "limits": "There is no silicon channel, gate metal or fixed charge, and the layer was put at the interface by hand. The potentials have no explicit long-range electrostatics. PET-MAD's energies favour large dipoles more than r²SCAN's do, so it probably exaggerates differences between layers. The slab's free faces can set its gap. The melt's height is fixed by an assumed volume for each oxide, which the added thickness mostly repeats.", "note": "This is one small glass. Its step scatters from glass to glass by 0.6 to 1.2 V, depending on the layer, so only the mean of many is a prediction. A state's shares are as the DFT code divides it among the atoms, and another division would give other shares.", "zero_of_the_shifts": "The blank only adds HfO₂ to HfO₂, which should shift nothing, yet its vacuum step lies 0.26 ± 0.05 V from that of the stack with no layer, for an unknown cause. So the zero of these shifts is unsure by about that much, and those from the blank were mostly more negative than the measured ones.", "threshold_shift_of_all_cells_V": {"mean": -0.326, "standard_error": 0.084, "cells": 125, "mean_from_the_stack_with_no_layer": -0.053}, "r2SCAN": {"vacuum_step_hafnia_less_silica_eV": 0.896, "slab_gap_eV": 0.409, "highest_filled_state_shares": {"O": 0.95, "Si": 0.0, "Hf": 0.04, "Mo": 0.01, "La": 0.0}, "lowest_empty_state_shares": {"O": 0.4, "Si": 0.02, "Hf": 0.0, "Mo": 0.57, "La": 0.0}, "threshold_shift_V": -2.489, "largest_force_left_eV_per_angstrom": 0.12, "dopants": {"La": {"effective_coordination_number": 6.05, "oxygen_bond_angstrom": 2.432, "share_of_its_oxygens_on_Si": 0.15, "share_of_its_oxygens_on_Hf": 0.62}, "Mo": {"effective_coordination_number": 4.07, "oxygen_bond_angstrom": 1.789, "share_of_its_oxygens_on_Si": 0.2, "share_of_its_oxygens_on_Hf": 0.48}}, "Si_O_Si_bridges": 42, "oxygens_on_one_Si": 12, "O_O_bonds": 0}, "structure_from_the_learned_potentials": {"cell_angstrom": [10.5, 10.5, 31.0], "elements": "O O O Si O O Si O O Si Si Si O O Si Si O Si O Si O Si Si Si O O Si O Si O O O Si Si O O Si O O Si O O Si O O O O O O O O O O Si O Si Si O O Si O O O O O O O O Si O O O O O O O Hf Hf Hf Hf Hf Hf O Hf O Hf O O O O Hf O Hf O O O Hf O O Hf O O O O O O Hf Hf O O O O Hf Hf O O O O O O O O O O Hf O O O O O Hf Hf Hf Hf O Hf O Hf O O O O O Hf Mo Mo O O O O O O Mo O O O O O O O Mo O O Mo La O O O La O Mo O O", "tags": "10010000100000111011110111110010001010000100001011110011000110000111010121122221211111121222112222112211111121212121211121222121221122221212122111111111111111111111111111111", "positions_angstrom": [[5.871, 8.196, 13.116], [1.394, 6.51, 7.749], [8.62, 4.161, 5.492], [0.545, 6.871, 11.408], [8.257, 10.079, 9.032], [5.277, 7.773, 5.964], [3.845, 8.242, 6.532], [9.301, 0.424, 6.93], [5.236, 8.14, 10.57], [4.896, 7.31, 9.242], [1.675, 0.043, 9.118], [8.517, 4.153, 8.62], [9.757, 8.275, 7.663], [2.667, 0.768, 8.081], [8.342, 9.877, 10.65], [7.43, 1.246, 15.279], [3.918, 1.836, 10.051], [6.628, 7.547, 6.818], [4.104, 5.996, 9.901], [0.87, 9.794, 11.749], [7.688, 0.753, 11.265], [9.157, 9.437, 16.049], [4.367, 3.67, 6.535], [6.353, 7.644, 11.701], [0.762, 2.148, 14.893], [6.145, 0.457, 15.827], [6.972, 4.392, 10.986], [1.74, 5.756, 11.183], [2.022, 5.938, 6.367], [6.277, 7.185, 8.385], [10.054, 6.508, 12.601], [3.202, 4.806, 6.4], [3.911, 0.792, 7.07], [8.727, 9.536, 7.581], [6.118, 3.202, 10.093], [3.847, 7.892, 8.136], [0.456, 1.64, 13.46], [3.892, 2.138, 6.112], [4.679, 3.568, 8.124], [0.535, 7.675, 8.47], [0.061, 2.708, 6.661], [7.449, 3.405, 12.19], [7.195, 4.681, 6.162], [7.486, 8.92, 6.75], [1.434, 8.998, 8.714], [0.747, 5.16, 5.65], [7.616, 2.779, 15.811], [3.81, 9.864, 6.289], [9.912, 9.87, 11.08], [7.049, 1.31, 13.684], [7.692, 8.483, 11.184], [0.925, 0.1, 13.135], [7.202, 4.192, 7.7], [10.064, 4.243, 6.312], [6.483, 5.914, 11.485], [3.33, 5.582, 11.259], [5.148, 2.332, 9.053], [7.341, 6.294, 6.101], [0.371, 0.977, 8.916], [7.93, 1.862, 12.435], [1.978, 0.11, 10.748], [2.702, 7.331, 5.777], [9.688, 4.899, 7.763], [8.979, 2.593, 8.737], [5.714, 4.137, 5.684], [10.478, 7.122, 9.899], [3.644, 3.974, 11.569], [8.255, 4.772, 10.062], [9.943, 1.676, 7.785], [3.828, 6.188, 12.688], [5.21, 1.019, 8.066], [2.86, 8.42, 14.175], [10.042, 0.87, 25.508], [8.634, 9.842, 19.694], [10.136, 9.47, 21.927], [1.293, 3.263, 23.492], [3.045, 4.68, 23.973], [1.293, 2.018, 25.08], [8.298, 7.262, 25.083], [2.829, 0.626, 20.007], [6.545, 4.681, 23.973], [10.14, 0.63, 19.161], [4.648, 6.612, 18.481], [1.283, 8.53, 21.313], [4.77, 8.827, 16.561], [9.932, 6.64, 14.71], [3.118, 7.36, 21.042], [8.304, 8.512, 23.5], [6.531, 4.501, 21.977], [1.294, 5.791, 23.693], [10.046, 9.926, 23.986], [1.296, 8.512, 23.5], [1.377, 3.364, 21.292], [10.01, 4.195, 21.8], [10.049, 8.559, 25.462], [3.044, 8.56, 25.456], [8.294, 2.015, 25.078], [3.042, 3.313, 25.448], [6.519, 2.089, 21.378], [8.171, 3.412, 21.321], [10.043, 3.311, 25.453], [4.793, 0.542, 23.689], [0.923, 1.613, 20.399], [0.047, 7.383, 20.101], [4.81, 0.336, 20.393], [1.616, 4.498, 19.752], [6.392, 9.648, 17.547], [4.887, 3.274, 21.424], [4.796, 5.795, 23.685], [10.235, 6.631, 16.696], [6.542, 3.312, 25.444], [2.933, 9.792, 21.756], [3.042, 9.929, 23.982], [4.793, 8.849, 21.068], [3.049, 6.118, 25.501], [2.212, 6.732, 18.437], [8.296, 0.538, 23.694], [10.083, 9.494, 17.391], [6.804, 0.896, 18.275], [3.602, 9.073, 19.066], [3.044, 0.872, 25.504], [7.767, 8.757, 16.502], [1.292, 0.54, 23.695], [4.791, 3.268, 23.49], [6.544, 9.929, 23.981], [6.021, 6.826, 20.707], [6.546, 6.118, 25.5], [9.754, 8.58, 14.804], [8.3, 3.263, 23.492], [8.297, 5.791, 23.689], [0.447, 7.741, 18.117], [6.965, 0.503, 20.193], [4.792, 2.018, 25.074], [4.797, 7.264, 25.079], [10.045, 6.116, 25.505], [10.046, 4.678, 23.977], [8.217, 5.562, 14.899], [1.296, 7.263, 25.084], [8.738, 1.86, 20.144], [6.547, 8.56, 25.453], [3.105, 4.616, 21.859], [4.795, 8.517, 23.497], [6.542, 0.872, 25.502], [3.182, 5.652, 19.956], [3.11, 2.252, 11.638], [3.029, 6.71, 14.307], [9.478, 1.912, 12.872], [8.812, 0.457, 15.53], [2.06, 8.529, 16.875], [1.416, 2.429, 12.251], [1.346, 8.264, 11.824], [4.836, 4.445, 19.787], [2.005, 1.814, 16.589], [4.035, 1.46, 12.814], [0.373, 1.575, 17.54], [1.186, 9.717, 19.595], [1.418, 6.006, 14.49], [5.628, 4.442, 14.614], [6.162, 9.019, 19.425], [6.578, 9.601, 21.854], [6.955, 4.499, 15.648], [7.572, 4.589, 19.711], [2.923, 1.296, 18.158], [3.538, 7.988, 17.686], [8.372, 8.049, 21.086], [2.975, 0.74, 15.509], [7.652, 6.962, 18.659], [3.176, 2.208, 21.218], [4.703, 9.963, 14.315], [6.411, 5.044, 17.214], [6.428, 5.889, 19.214], [2.53, 3.416, 16.489], [3.868, 6.463, 15.783]]}, "structure_after_r2SCAN": {"cell_angstrom": [10.5, 10.5, 31.0], "elements": "O O O Si O O Si O O Si Si Si O O Si Si O Si O Si O Si Si Si O O Si O Si O O O Si Si O O Si O O Si O O Si O O O O O O O O O O Si O Si Si O O Si O O O O O O O O Si O O O O O O O Hf Hf Hf Hf Hf Hf O Hf O Hf O O O O Hf O Hf O O O Hf O O Hf O O O O O O Hf Hf O O O O Hf Hf O O O O O O O O O O Hf O O O O O Hf Hf Hf Hf O Hf O Hf O O O O O Hf Mo Mo O O O O O O Mo O O O O O O O Mo O O Mo La O O O La O Mo O O", "tags": "10010000100000111011110111110010001010000100001011110011000110000111010121122221211111121222112222112211111121212121211121222121221122221212122111111111111111111111111111111", "positions_angstrom": [[5.99, 8.111, 13.115], [1.394, 6.51, 7.749], [8.62, 4.161, 5.492], [0.614, 6.795, 11.372], [8.257, 10.079, 9.032], [5.277, 7.773, 5.964], [3.845, 8.242, 6.532], [9.301, 0.424, 6.93], [5.252, 8.101, 10.585], [4.896, 7.31, 9.242], [1.675, 0.043, 9.118], [8.517, 4.153, 8.62], [9.757, 8.275, 7.663], [2.667, 0.768, 8.081], [8.399, 9.821, 10.641], [7.756, 1.079, 15.271], [3.914, 1.823, 10.035], [6.628, 7.547, 6.818], [4.157, 5.95, 9.819], [0.924, 9.714, 11.727], [7.803, 0.711, 11.268], [9.581, 9.288, 15.915], [4.367, 3.67, 6.535], [6.406, 7.58, 11.687], [1.012, 2.114, 14.843], [6.491, 0.281, 15.836], [7.016, 4.342, 10.997], [1.815, 5.695, 11.088], [2.022, 5.938, 6.367], [6.277, 7.185, 8.385], [10.147, 6.368, 12.546], [3.202, 4.806, 6.4], [3.911, 0.792, 7.07], [8.727, 9.536, 7.581], [6.14, 3.17, 10.084], [3.847, 7.892, 8.136], [0.585, 1.58, 13.46], [3.892, 2.138, 6.112], [4.679, 3.568, 8.124], [0.535, 7.675, 8.47], [0.061, 2.708, 6.661], [7.53, 3.328, 12.156], [7.195, 4.681, 6.162], [7.486, 8.92, 6.75], [1.434, 8.998, 8.714], [0.747, 5.16, 5.65], [7.983, 2.614, 15.773], [3.81, 9.864, 6.289], [9.975, 9.769, 11.029], [7.261, 1.211, 13.7], [7.725, 8.429, 11.126], [0.964, 0.032, 13.099], [7.202, 4.192, 7.7], [10.064, 4.243, 6.312], [6.513, 5.853, 11.465], [3.401, 5.566, 11.196], [5.148, 2.332, 9.053], [7.341, 6.294, 6.101], [0.371, 0.977, 8.916], [8.073, 1.813, 12.436], [2.009, 0.056, 10.725], [2.702, 7.331, 5.777], [9.688, 4.899, 7.763], [8.979, 2.593, 8.737], [5.714, 4.137, 5.684], [10.504, 7.082, 9.881], [3.755, 3.976, 11.562], [8.277, 4.756, 10.061], [9.943, 1.676, 7.785], [3.962, 6.237, 12.546], [5.21, 1.019, 8.066], [3.087, 8.415, 14.124], [10.587, 0.563, 25.349], [9.167, 9.519, 19.595], [10.672, 9.189, 21.772], [1.838, 2.956, 23.333], [3.59, 4.373, 23.815], [1.837, 1.71, 24.921], [8.843, 6.955, 24.924], [3.354, 0.336, 19.844], [7.089, 4.374, 23.814], [10.617, 0.355, 19.057], [5.089, 6.398, 18.348], [1.804, 8.243, 21.175], [5.197, 8.597, 16.417], [10.195, 6.513, 14.681], [3.631, 7.068, 20.874], [8.849, 8.204, 23.342], [7.071, 4.23, 21.805], [1.839, 5.484, 23.534], [10.59, 9.619, 23.827], [1.841, 8.205, 23.341], [1.916, 3.063, 21.134], [10.554, 3.899, 21.636], [10.593, 8.251, 25.304], [3.589, 8.253, 25.297], [8.839, 1.708, 24.919], [3.587, 3.006, 25.29], [7.034, 1.828, 21.205], [8.708, 3.142, 21.178], [10.588, 3.004, 25.295], [5.338, 0.235, 23.531], [1.46, 1.297, 20.26], [0.554, 7.093, 19.988], [5.342, 0.052, 20.213], [2.155, 4.158, 19.565], [6.849, 9.35, 17.441], [5.416, 3.014, 21.268], [5.34, 5.488, 23.526], [10.603, 6.506, 16.606], [7.086, 3.004, 25.285], [3.452, 9.51, 21.577], [3.587, 9.621, 23.824], [5.308, 8.548, 20.92], [3.594, 5.81, 25.343], [2.649, 6.485, 18.288], [8.841, 0.231, 23.535], [10.525, 9.348, 17.233], [7.422, 0.563, 18.146], [4.092, 8.831, 18.92], [3.588, 0.565, 25.346], [8.218, 8.53, 16.33], [1.836, 0.233, 23.536], [5.336, 2.961, 23.331], [7.088, 9.622, 23.823], [6.517, 6.538, 20.573], [7.09, 5.811, 25.342], [10.176, 8.459, 14.65], [8.844, 2.956, 23.333], [8.841, 5.484, 23.531], [0.911, 7.58, 18.028], [7.49, 0.205, 20.084], [5.337, 1.711, 24.915], [5.342, 6.957, 24.921], [10.589, 5.809, 25.347], [10.59, 4.371, 23.819], [8.477, 5.402, 14.851], [1.84, 6.956, 24.926], [9.262, 1.558, 20.049], [7.091, 8.253, 25.295], [3.634, 4.337, 21.683], [5.34, 8.21, 23.339], [7.086, 0.564, 25.344], [3.673, 5.363, 19.781], [3.243, 2.261, 11.67], [3.257, 6.709, 14.219], [9.628, 1.937, 12.838], [9.157, 0.291, 15.381], [2.479, 8.324, 16.78], [1.55, 2.351, 12.208], [1.417, 8.189, 11.787], [5.353, 4.18, 19.603], [2.359, 1.691, 16.539], [4.201, 1.452, 12.795], [0.762, 1.445, 17.456], [1.665, 9.407, 19.411], [1.665, 5.947, 14.341], [5.917, 4.208, 14.524], [6.673, 8.713, 19.296], [7.107, 9.305, 21.699], [7.246, 4.295, 15.558], [8.141, 4.352, 19.558], [3.359, 1.08, 17.98], [3.983, 7.727, 17.552], [8.885, 7.732, 20.98], [3.224, 0.647, 15.322], [8.079, 6.692, 18.44], [3.728, 1.928, 21.014], [4.948, 9.954, 14.345], [6.704, 4.798, 17.132], [6.928, 5.593, 19.09], [2.864, 3.297, 16.427], [4.167, 6.322, 15.624]]}, "run_times": ["melt and quench of 2 cells with the learned potential PET-MAD, 64 runs (173 atoms): 2,351 to 5,609 s each on 4 vCPUs (AMD EPYC, Intel Xeon).", "r²SCAN relaxation, 127 runs (173 atoms): 161 to 933 s each on 16 vCPUs (AMD EPYC, Intel Xeon).", "HSE06 single point, 4 runs (173 atoms): 524 to 1,061 s each on 16 vCPUs (AMD EPYC, Intel Xeon)."]}